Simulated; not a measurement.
{"series": "Loss of Ph from MPh(OMe)3 as a radical, in the gas", "what_changes": "the central atom, M", "about": "These values are gathered from the members' own records, and the series may have further members that aren't given here. A pair of members is compared in the methods that have both. The methods disagree on it if two put it in opposite orders, each by more than any stated margin, and it's otherwise too close to tell if one is within that margin. Signs are counted likewise. A percentage is null where the mean size is within the margin. Agreement between methods doesn't show that they're right.", "quantities": [{"quantity": "the reaction's enthalpy at 298 K, in kJ/mol", "methods_and_checks": [{"for": ["TiPh(OMe)3", "ZrPh(OMe)3", "HfPh(OMe)3"], "about": "Single points, in Gaussian bases, on PBE0-D3(BJ) structures, with shared vibrational and spin–orbit terms. CCSD(T) is in a triple-zeta basis, with MP2's correction to quadruple zeta. A member may never have been made. The check that follows covers only the members that are marked as within it. On 30 measured transition metals' bond enthalpies (nearly all to F, Cl or methyl, and none of them to Zr or Hf), ωB97M-V is off by a mean of 18 kJ/mol (4.8%), and passes the marks that were set beforehand."}, {"for": ["SiPh(OMe)3"], "about": "Single points, in Gaussian bases, on PBE0-D3(BJ) structures, with shared vibrational and spin–orbit terms. CCSD(T) is in a triple-zeta basis, with MP2's correction to quadruple zeta. A member may never have been made. The check that follows covers only the members that are marked as within it. On 36 measured main-group bond enthalpies (nearly all to H, halogens or alkyls, and none of them to Ga or In), ωB97M-V is off by a mean of 10 kJ/mol (3.1%), and passes the marks that were set beforehand."}], "members": [{"member": "TiPh(OMe)3", "ωB97M-V": 271.5, "PBE0-D3(BJ)": 271.2, "r²SCAN-D4": 278.0, "ωB97M(2)": 287.5, "CCSD(T)": 290.5}, {"member": "ZrPh(OMe)3", "ωB97M-V": 342.1, "PBE0-D3(BJ)": 328.1, "r²SCAN-D4": 312.8, "ωB97M(2)": 342.9, "CCSD(T)": 342.1}, {"member": "HfPh(OMe)3", "ωB97M-V": 367.7, "PBE0-D3(BJ)": 349.7, "r²SCAN-D4": 334.5, "ωB97M(2)": 368.8, "CCSD(T)": 364.3}, {"member": "SiPh(OMe)3", "ωB97M-V": 458.1, "PBE0-D3(BJ)": 431.2, "r²SCAN-D4": 411.2, "ωB97M(2)": 455.8, "CCSD(T)": 450.1}], "agreement": {"margin": 4.0, "all methods": {"on_each_member's_sign": {"agree": 4, "disagree": 0}, "on_each_pair's_order": {"agree": 6, "disagree": 0}}, "PBE0-D3(BJ) against ωB97M-V": {"on_each_member's_sign": {"agree": 4, "disagree": 0}, "on_each_pair's_order": {"agree": 6, "disagree": 0}, "mean_difference": -14.8, "mean_absolute_difference_as_percent_of_the_mean_size": 4.1, "mean_absolute_difference_in_changes_between_members_as_percent_of_their_mean_size": 14.3}, "r²SCAN-D4 against ωB97M-V": {"on_each_member's_sign": {"agree": 4, "disagree": 0}, "on_each_pair's_order": {"agree": 6, "disagree": 0}, "mean_difference": -25.7, "mean_absolute_difference_as_percent_of_the_mean_size": 8.1, "mean_absolute_difference_in_changes_between_members_as_percent_of_their_mean_size": 28.0}, "ωB97M(2) against ωB97M-V": {"on_each_member's_sign": {"agree": 4, "disagree": 0}, "on_each_pair's_order": {"agree": 6, "disagree": 0}, "mean_difference": 3.9, "mean_absolute_difference_as_percent_of_the_mean_size": 1.4, "mean_absolute_difference_in_changes_between_members_as_percent_of_their_mean_size": 9.4}, "CCSD(T) against ωB97M-V": {"on_each_member's_sign": {"agree": 4, "disagree": 0}, "on_each_pair's_order": {"agree": 6, "disagree": 0}, "mean_difference": 1.9, "mean_absolute_difference_as_percent_of_the_mean_size": 2.1, "mean_absolute_difference_in_changes_between_members_as_percent_of_their_mean_size": 14.4}}}, {"quantity": "the length of the bond that breaks, in Å", "methods_and_checks": ["Relaxed in PBE0-D3(BJ), in the DFT code. On 33 measured gas-phase bond lengths, PBE0-D3(BJ) is off by a mean of 0.009 Å (0.5%), and passes the marks that were set beforehand."], "members": [{"member": "TiPh(OMe)3", "PBE0-D3(BJ)": 2.084}, {"member": "ZrPh(OMe)3", "PBE0-D3(BJ)": 2.247}, {"member": "HfPh(OMe)3", "PBE0-D3(BJ)": 2.226}, {"member": "SiPh(OMe)3", "PBE0-D3(BJ)": 1.852}]}]}